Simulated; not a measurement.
{"formula": "Nb3V", "space_group": "Cmcm", "property": "magnetic ground state among collinear orders", "method": {"name": "r²SCAN", "program": "dft", "known_error": "On metals of V to Ni other than oxides and halides in our tests, it told rightly whether a magnet has a net moment or is an antiferromagnet in 82 of 96, made strong magnets' net moments 14% too large on average, and gave moments to 13 of 22 that have no magnetic order. Its competing phases and elements may have used any of our builds. Put on one zero, their energies agreed within 0.13 meV per atom in nine of ten, but about one magnetic run in fifty ended in another state."}, "notes": ["The moments are spins alone, and a site's is that within a sphere whose radius is about 0.4 of its atom's shortest bond.", "Plain r²SCAN's moments in the antiferromagnetic metals that we tested were about right where the measured ones are large, but 1 to 2 μB too high where those are about 2 μB or less. Plain r²SCAN also gives moments, small or large, to many metals that have no magnetic order."], "caution": "Some of these results are doubtful; see the notes after them.", "structure": {"cell": {"a": 9.203, "b": 9.149, "c": 3.261}, "sites": [["Nb", "4c", 0, 0.1281, 0.25], ["Nb", "8g", 0.2461, 0.3755, 0.25], ["V", "4c", 0, 0.6221, 0.25]], "relaxed_in": "r²SCAN", "starting_structure": "a calculated one from the Alexandria database"}, "values": {"magnetic_order": "antiferromagnetic", "kind_of_order_is_decided_in_this_method": true, "net_moment_μB_per_formula_unit": 0.0, "site_moments_μB": {"V": [1.43, -1.43]}, "list_of_orders": [{"order": "the ground state's order (spins opposed in half of the V–V pairs at 2.77 Å, half at 5.38 Å, all at 6.48 Å and none at 6.51 Å)", "energy_meV_per_magnetic_atom": -24}, {"order": "spins opposed in half of the V–V pairs at 2.77 Å, half at 5.38 Å, half at 6.48 Å and none at 6.51 Å", "energy_meV_per_magnetic_atom": -16.8}, {"order": "spins opposed in all of the V–V pairs at 2.77 Å, 1/3 at 5.38 Å, all at 6.48 Å and none at 6.51 Å", "energy_meV_per_magnetic_atom": -14.6}, {"order": "parallel spins (1.1 μB on V)", "energy_meV_per_magnetic_atom": 0}]}, "ground_state": {"method": "r²SCAN", "program": "dft", "energy_above_hull_meV_per_atom": 58}, "notes_on_the_results": {"notes": ["By their coarse meshes of k-points, the list's energies can be several meV off.", "Spins are opposed in half of the V–V pairs at 2.77 Å and in all at 3.26 Å.", "This is the lowest state found from 11 collinear starts. The list's distances and energies, per V, are from rougher runs with fewer k-points, on the structure relaxed from parallel spins. With the two compared states relaxed and with the full k-points, this state lies 30 meV per V below parallel spins. The list leaves out further states, from +3.4 up.", "By our own fit to the orders' energies, the couplings compete. So a non-collinear order, which this search leaves out, is likely to be lower.", "In its magnetic order, a distortion shifts atoms by up to 0.01 Å, which is averaged out in the structure that is given."]}}